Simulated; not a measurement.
{"formula": "Sr2MnAs2", "space_group": "Cmc2_1", "property": "band gap", "method": {"name": "HSE06, without phonons or spin–orbit coupling", "program": "dft", "known_error": "We have no test on such magnets, and in our tests on 44 magnetic insulators of 3d metals HSE06 missed the measured gap by 0.7 eV on average."}, "notes": ["Whether the gap is direct is judged in the zone of the magnetic cell, which is twice as large as the crystal's primitive cell and folds its bands.", "The remaining notes are on the crystal's structure and ground state.", "r²SCAN+rVV10 can choose the wrong magnetic order, or give one to a crystal that really has none."], "structure": {"cell": {"a": 4.381, "b": 16.421, "c": 7.649}, "sites": [["Sr", "4a", 0, 0.0361, 0], ["Sr", "4a", 0, 0.2063, 0.331], ["Mn", "4a", 0, 0.4076, 0.1433], ["As", "4a", 0, 0.1663, 0.7215], ["As", "4a", 0, 0.44, 0.7976]], "relaxed_in": "r²SCAN+rVV10", "starting_structure": "a calculated one from the Alexandria database"}, "values": {"band_gap_eV": 1.67, "gap_type": "indirect", "least_direct_gap_eV": 1.88}, "ground_state": {"method": "r²SCAN+rVV10", "program": "dft", "energy_above_hull_meV_per_atom": 30, "band_gap_eV": 1.27, "magnetic_order": "antiferromagnetic"}, "notes_on_the_results": {"notes": ["The remaining notes are on the crystal's structure and ground state.", "The crystal lies 30 meV per atom above another structure of this formula, one from Alexandria in space group Ibam."]}, "run_times": {"this_property": ["HSE06 single point with band energies (20 atoms, 18 k-points, bands at 6 k-points, spin-polarised): 69 s on 16 vCPUs (AMD EPYC).", "HSE06 single point (20 atoms, 18 k-points, spin-polarised): 50 s on 16 vCPUs (AMD EPYC).", "Together these used 32 vCPU-minutes."]}}